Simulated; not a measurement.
{"material": "amorphous Ta₆₈Al₂₅Zr₇ oxide", "nominal_atomic_percent": {"Al": 7.78, "O": 68.9, "Ta": 21.15, "Zr": 2.18}, "how_its_cells_were_made": "The learned potential PET-MAD-S 1.6 cooled 6 melts of about 102 atoms (starting temperature 4200 to 4400 K) at 92 to 96 K/ps, with its pressure corrected to DFT's, to 45% of their starting temperature, and then to 300 K in a few ps. VASP, in r²SCAN+rVV10 without spin, then relaxed each glass's atoms and volume at 0 K. Springs kept the hot anions from pairing. So fast a quench leaves more disorder than a real glass has, and the composition may really crystallise or unmix.", "cell": "Number 3 of 6. One cell's values scatter about the glass's.", "atoms_in_the_cell": {"Al": 8, "O": 68, "Ta": 20, "Zr": 3}, "structure": {"method": "A learned potential's quench, last relaxed in r²SCAN+rVV10 by our DFT code.", "cubic_cell_side_angstrom": 10.952, "positions_angstrom": {"Al": [[2.89, 1.95, 5.21], [8.93, 9.3, 3.82], [3.95, 5.01, 4.54], [5.84, 4.12, 8.8], [4.78, 1.14, 7.74], [10.11, 6.49, 2.21], [5.83, 2.88, 6.01], [5.11, 7.79, 1.56]], "O": [[3.67, 0.64, 1.18], [10.44, 2.72, 0.56], [8.81, 2.9, 9.35], [4.41, 1.72, 6.06], [10.74, 1.1, 2.99], [7.83, 0.17, 8.73], [3.75, 6.18, 5.92], [9.98, 7.2, 7.22], [5.99, 0.44, 3.12], [0.49, 7.65, 2.24], [3.17, 0.09, 7.81], [1.74, 8.07, 5.17], [3.14, 7.78, 10.04], [6.09, 0.96, 0.13], [10.25, 10.28, 7.85], [10.25, 10.11, 4.6], [5.88, 10.71, 7.18], [5.09, 3.96, 10.41], [7.76, 4.51, 0.46], [5.2, 2.95, 1.79], [1.56, 0.87, 5.68], [5.14, 6.51, 0.28], [2.05, 10.44, 9.92], [7.54, 9.74, 4.81], [5.87, 7.25, 4.89], [1.44, 3.73, 2.46], [10.12, 4.24, 7.22], [4.16, 1.64, 9.34], [6.87, 1.69, 5.28], [4.74, 5.54, 8.44], [8.96, 7.54, 3.63], [10.47, 5.42, 3.57], [5.9, 2.68, 7.79], [1.47, 8.45, 7.94], [6.54, 7.15, 2.29], [8.05, 1.46, 1.69], [0.43, 4.21, 9.64], [3.27, 1.36, 3.62], [9.97, 10.73, 0.18], [9.54, 1.41, 6.27], [3.84, 8.1, 7.39], [9.19, 5.8, 9.33], [9.03, 7.29, 1.04], [5.24, 9.55, 1.69], [2.17, 5.82, 8.41], [2.2, 2.89, 7.78], [7.21, 9.49, 10.9], [2.58, 5.14, 0.22], [4.72, 5.24, 3.01], [10.82, 8.43, 10.27], [0.32, 1.5, 8.91], [1.14, 5.45, 6.15], [5.46, 4.5, 5.57], [3.49, 7.63, 2.12], [2.79, 3.68, 4.91], [2.25, 9.75, 3.1], [10.61, 5.19, 0.92], [6.65, 8.05, 7.7], [7.44, 4.86, 3.14], [2.31, 5.92, 3.79], [0.15, 2.92, 4.79], [4.55, 10.07, 4.65], [8.51, 9.86, 2.13], [4.98, 9.64, 9.43], [8.62, 8.61, 9.23], [2.28, 2.42, 10.82], [7.1, 5.08, 7.98], [7.89, 6.03, 5.83]], "Ta": [[2.27, 7.08, 6.64], [1.2, 3.92, 0.66], [3.82, 10.72, 2.95], [9.3, 4.32, 10.5], [9.13, 8.9, 0.19], [6.81, 9.55, 8.81], [10.82, 0.93, 4.97], [8.89, 5.63, 7.42], [9.81, 1.17, 1.41], [6.77, 10.81, 1.51], [1.08, 4.33, 7.88], [2.03, 7.8, 3.22], [0.96, 4.49, 4.25], [6.17, 10.9, 5.21], [3.23, 9.31, 8.78], [3.74, 6.04, 10.0], [2.12, 1.23, 9.21], [10.51, 8.61, 8.42], [7.34, 6.53, 3.91], [4.54, 2.05, 0.32]], "Zr": [[5.98, 4.82, 1.62], [5.76, 6.45, 6.69], [9.39, 1.27, 8.22]]}}, "density": {"method": "The volume that VASP's r²SCAN+rVV10 gave after the learned potential's quench.", "known_error": "It was 4% from the measured density (root mean square) in 45 oxide glasses and dense films.", "g_per_cm3": 6.57}, "thermal_conductivity": {"method": "Calculated by the harmonic theory of Allen and Feldman, in r²SCAN+rVV10 without spin, by our plane-wave PAW DFT code. That relaxed the cell's atoms again at its volume, to 0.003 eV/Å, and found its force constants by perturbation theory, at 500 eV and Γ. They were interpolated to 4×4×4 wavevectors, with the long-ranged forces of the Born charges. A mode's diffusivity sums its couplings to the others by the heat flux, and we gave that sum's delta function a Gaussian's standard deviation of 1.2 meV, which is four spacings of the lower half of the modes. The modes have Bose–Einstein statistics, and the structure is frozen at every temperature. Anharmonicity, the long free paths of sound waves, any electrons' heat and a film's interfaces are left out.", "known_error": "It usually reads low, and it failed its check on films. For about 55 bulk oxide glasses at room temperature, it gave a median 0.8 of the measured value, and 0.65 to 1.1 for eight in ten. About a quarter of those were measured as diffusivities, which we multiplied by our own heat capacities. For 19 oxide and nitride films the median was 0.8 too, but that range was 0.5 to 1.6, and it predicted the changes between one laboratory's films no better than assuming none. In–Zn and In–Ga–Zn oxides read 0.45 to 0.75, and no oxide of Hf or Zr could be checked. Other temperatures are nearly unchecked, and the cold values can be much lower still, as Si₃N₄'s was at 100 K.", "at_300_k_w_per_m_k": 0.69, "along_x_y_and_z_at_300_k_w_per_m_k": [0.703, 0.689, 0.677], "by_temperature_w_per_m_k": {"100 K": 0.346, "150 K": 0.472, "200 K": 0.565, "250 K": 0.636, "300 K": 0.69, "400 K": 0.763, "500 K": 0.807, "600 K": 0.834}}, "dielectric_response": {"method": "Perturbation theory in r²SCAN+rVV10 by our DFT code, on a shifted 2×2×2 mesh, with the ions' part from the harmonic modes at Γ. One soft mode can dominate that part in a cell.", "known_error": "These weren't themselves checked against measurements. In 356 oxide cells both constants were a median 2% above those of a method in VASP, whose static constant erred by about 25% against measured oxides. That one was 1.6 to 1.8 times too high for five of nine films with much La or Zr, and only 0.4 to 0.6 of the four highest measured constants, those of Nb₂O₅, SrTa₂O₆, LaLuO₃ and a bismuth borate.", "electronic_dielectric_constant": 3.91, "static_dielectric_constant": 17.1, "mean_born_charges_e": {"Al": 3.16, "O": -2.29, "Ta": 5.69, "Zr": 5.52}}, "run_times": ["r²SCAN+rVV10 relaxation, perturbation theory with a field and Allen–Feldman sums in our DFT code (99 atoms): 543 s on 16 vCPUs (AMD EPYC)."]}